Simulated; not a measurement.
{"material": "amorphous SiO₂/largely crystalline HfO₂ with an oxide layer of 75% Ca and 25% Mg", "family": "dipole layers between amorphous silica and largely crystalline hafnia", "design": {"dopant": "Ca", "codopant": "Mg", "share": 25}, "added_cations_1e14_per_cm2": {"Ca": 5.44, "Mg": 1.81}, "method": "Learned potentials made this structure. NEP89 quenched the two films, and PET-MAD relaxed them, and then, with every mass set to 25 u, melted the middle of the stack at 5000 K, held it at 3200 K for 4.5 ps, cooled it to 1400 K in 9 ps and then to 100 K, and relaxed it. r²SCAN at 500 eV (PAW, Γ point, dipole correction) then relaxed it for up to 12 steps, towards 0.12 eV/Å. Atoms tagged 0 stayed where the potentials put them, and those tagged 2 moved as one body. The undoped stacks' and crystalline oxides' values were calculated beforehand in the DFT code, with the same PAW files. A threshold shift is the vacuum step of a blank, which is the same stack with a layer of HfO₂, less this stack's.", "check_against_measurements": "This method missed its check: for six elements, differences between mean shifts were 0.32 V off, where 0.25 was allowed and predicting no change gives 0.44. That supports a large change's direction, and not its size. The other quantities are unchecked. No measured shift was compared for Ca.", "limits": "There is no silicon channel, gate metal or fixed charge, and the layer was put at the interface by hand. The potentials have no explicit long-range electrostatics. PET-MAD's energies favour large dipoles more than r²SCAN's do, so it probably exaggerates differences between layers. The slab's free faces can set its gap. The melt's height is fixed by an assumed volume for each oxide, which the added thickness mostly repeats.", "note": "This is one small glass. Its step scatters from glass to glass by 0.6 to 1.2 V, depending on the layer, so only the mean of many is a prediction. A state's shares are as the DFT code divides it among the atoms, and another division would give other shares.", "zero_of_the_shifts": "The blank only adds HfO₂ to HfO₂, which should shift nothing, yet its vacuum step lies 0.26 ± 0.05 V from that of the stack with no layer, for an unknown cause. So the zero of these shifts is unsure by about that much, and those from the blank were mostly more negative than the measured ones.", "threshold_shift_of_all_cells_V": {"mean": -0.756, "standard_error": 0.079, "cells": 127, "mean_from_the_stack_with_no_layer": -0.495}, "r2SCAN": {"vacuum_step_hafnia_less_silica_eV": 0.05, "slab_gap_eV": 3.858, "highest_filled_state_shares": {"O": 0.95, "Si": 0.0, "Hf": 0.05, "Ca": 0.01, "Mg": 0.0}, "lowest_empty_state_shares": {"O": 0.61, "Si": 0.38, "Hf": 0.0, "Ca": 0.01, "Mg": 0.0}, "threshold_shift_V": -1.016, "largest_force_left_eV_per_angstrom": 0.112, "dopants": {"Ca": {"effective_coordination_number": 4.9, "oxygen_bond_angstrom": 2.339, "share_of_its_oxygens_on_Si": 0.39, "share_of_its_oxygens_on_Hf": 0.61}, "Mg": {"effective_coordination_number": 4.27, "oxygen_bond_angstrom": 2.005, "share_of_its_oxygens_on_Si": 0.67, "share_of_its_oxygens_on_Hf": 0.56}}, "Si_O_Si_bridges": 43, "oxygens_on_one_Si": 10, "O_O_bonds": 0}, "HSE06_on_that_structure": {"vacuum_step_hafnia_less_silica_eV": -0.018, "slab_gap_eV": 4.82}, "structure_from_the_learned_potentials": {"cell_angstrom": [10.5, 10.5, 28.0], "elements": "O Si Si Si O O O Si O O O O O O O Si O O Si Si O O Si O O Si O O Si O Si O Si O Si O O O Si O O O O O Si Si O O O Si O O O O Si O O Si O O O O O Si O Si O Si Si Si O O O O Hf O O O Hf Hf O Hf O Hf Hf O O Hf O O O O Hf O O O O Hf Hf O O O Hf O O Hf O O O O Hf O Hf Hf O O Hf Hf Hf O O O O O O O O O Hf O O Hf Hf Hf Hf O O O O Hf O O O O O O Ca Ca O O Ca Ca Mg O Ca O O Mg O Ca", "tags": "0001010110010101001110110111000101111000000100001001010101111010110001011212121111122222121211121222222211212221121212112122121111212212112221111111111111111111", "positions_angstrom": [[7.743, 0.365, 5.354], [9.655, 6.299, 7.973], [7.18, 1.645, 6.229], [8.189, 6.409, 10.803], [1.966, 5.513, 5.556], [3.068, 3.887, 9.561], [10.245, 7.582, 7.188], [2.296, 9.5, 10.146], [2.344, 0.644, 10.494], [6.762, 8.245, 5.16], [7.498, 1.3, 7.807], [0.898, 2.987, 10.334], [8.402, 5.485, 7.322], [4.321, 7.833, 13.341], [0.429, 5.288, 7.894], [6.283, 4.458, 12.259], [3.124, 0.401, 6.58], [3.268, 7.054, 7.318], [10.303, 9.82, 11.705], [1.262, 3.834, 11.675], [7.137, 7.634, 10.653], [9.973, 4.476, 5.602], [3.666, 5.063, 10.498], [3.792, 10.365, 13.141], [5.882, 6.712, 7.147], [9.927, 5.764, 13.068], [5.97, 9.505, 12.047], [7.224, 10.181, 9.898], [1.796, 0.036, 7.45], [5.55, 1.588, 6.03], [4.544, 6.226, 7.905], [0.349, 9.79, 13.215], [3.195, 3.532, 7.997], [9.174, 6.479, 9.508], [2.217, 2.676, 14.4], [4.812, 4.497, 11.463], [0.521, 6.501, 13.982], [1.057, 1.199, 8.345], [6.973, 10.341, 8.356], [4.412, 6.795, 5.02], [4.245, 4.676, 7.523], [9.366, 8.758, 5.168], [4.045, 2.17, 8.105], [2.347, 5.118, 11.516], [7.913, 9.271, 5.749], [8.308, 4.665, 5.925], [7.144, 5.593, 5.121], [2.264, 9.379, 8.496], [6.246, 5.466, 13.547], [2.872, 6.86, 5.741], [5.365, 10.351, 7.998], [4.31, 6.24, 9.554], [7.734, 9.245, 7.397], [3.588, 8.879, 10.9], [6.051, 6.814, 5.535], [1.794, 2.701, 12.725], [7.751, 3.126, 5.899], [7.274, 9.168, 11.153], [10.265, 0.715, 10.814], [8.725, 9.4, 11.823], [0.886, 8.94, 10.775], [1.903, 3.441, 6.985], [6.31, 2.914, 12.674], [0.908, 4.65, 6.462], [10.424, 4.532, 12.159], [4.4, 9.065, 12.339], [0.64, 10.018, 6.479], [0.274, 8.526, 5.988], [4.538, 0.976, 7.148], [0.962, 1.422, 9.972], [1.712, 7.989, 5.35], [7.377, 5.039, 11.141], [7.192, 3.858, 15.776], [2.202, 5.863, 21.159], [10.12, 2.525, 18.882], [10.175, 2.367, 20.952], [3.353, 9.603, 17.141], [2.203, 9.363, 21.162], [2.055, 0.797, 17.432], [4.75, 5.956, 18.698], [3.568, 6.226, 16.83], [7.448, 3.918, 17.804], [8.452, 2.032, 17.849], [3.668, 9.362, 22.559], [6.333, 0.619, 21.457], [7.448, 2.37, 21.16], [4.92, 5.868, 20.975], [6.333, 7.617, 21.457], [3.394, 2.235, 17.173], [4.963, 0.616, 22.932], [8.904, 7.45, 18.893], [7.778, 4.119, 22.976], [10.124, 9.219, 18.837], [2.145, 8.301, 15.23], [8.959, 5.257, 16.995], [7.445, 9.368, 21.162], [8.882, 4.172, 19.229], [3.668, 2.361, 22.559], [8.925, 2.367, 22.54], [10.217, 7.617, 22.907], [7.777, 0.62, 22.975], [10.174, 5.866, 20.952], [3.667, 5.862, 22.557], [4.92, 9.367, 20.976], [0.579, 0.589, 19.232], [7.344, 5.692, 15.21], [2.52, 7.611, 22.975], [8.45, 9.684, 17.799], [2.52, 4.112, 22.975], [4.964, 7.613, 22.932], [1.088, 0.612, 21.44], [3.681, 4.271, 18.929], [2.233, 7.74, 17.284], [1.088, 4.112, 21.437], [0.749, 2.352, 17.306], [2.52, 0.612, 22.98], [4.549, 2.443, 18.855], [8.925, 5.866, 22.539], [10.11, 5.794, 18.736], [6.116, 4.188, 19.322], [10.218, 4.114, 22.908], [0.911, 7.625, 19.221], [10.216, 0.617, 22.908], [4.964, 4.116, 22.933], [3.554, 7.668, 18.931], [4.921, 2.369, 20.976], [6.092, 7.584, 19.342], [5.902, 9.199, 17.369], [4.536, 9.463, 18.901], [0.7, 9.376, 17.157], [2.203, 2.361, 21.161], [7.358, 7.794, 17.682], [1.088, 7.613, 21.437], [8.924, 9.366, 22.54], [7.012, 0.602, 17.403], [7.447, 5.867, 21.16], [9.116, 6.756, 12.097], [6.434, 0.45, 15.54], [7.778, 7.617, 22.974], [6.333, 4.118, 21.458], [10.173, 9.367, 20.952], [0.842, 6.164, 17.048], [5.963, 2.416, 17.431], [0.883, 4.182, 19.267], [1.518, 3.992, 15.049], [1.91, 1.205, 15.083], [10.235, 8.432, 15.086], [2.851, 6.371, 14.278], [6.003, 0.555, 19.261], [7.968, 7.596, 15.721], [2.246, 4.194, 17.281], [4.223, 2.005, 12.131], [2.071, 10.019, 14.1], [8.991, 5.114, 14.216], [4.89, 9.332, 15.328], [3.357, 0.671, 19.137], [3.794, 2.887, 14.167], [10.438, 5.077, 15.62], [6.363, 5.953, 17.256], [5.782, 2.459, 14.968]]}, "structure_after_r2SCAN": {"cell_angstrom": [10.5, 10.5, 28.0], "elements": "O Si Si Si O O O Si O O O O O O O Si O O Si Si O O Si O O Si O O Si O Si O Si O Si O O O Si O O O O O Si Si O O O Si O O O O Si O O Si O O O O O Si O Si O Si Si Si O O O O Hf O O O Hf Hf O Hf O Hf Hf O O Hf O O O O Hf O O O O Hf Hf O O O Hf O O Hf O O O O Hf O Hf Hf O O Hf Hf Hf O O O O O O O O O Hf O O Hf Hf Hf Hf O O O O Hf O O O O O O Ca Ca O O Ca Ca Mg O Ca O O Mg O Ca", "tags": "0001010110010101001110110111000101111000000100001001010101111010110001011212121111122222121211121222222211212221121212112122121111212212112221111111111111111111", "positions_angstrom": [[7.743, 0.365, 5.354], [9.655, 6.299, 7.973], [7.18, 1.645, 6.229], [8.21, 6.512, 10.76], [1.966, 5.513, 5.556], [3.164, 3.89, 9.57], [10.245, 7.582, 7.188], [2.336, 9.552, 10.143], [2.388, 0.698, 10.455], [6.762, 8.245, 5.16], [7.498, 1.3, 7.807], [0.946, 3.059, 10.257], [8.402, 5.485, 7.322], [4.51, 7.939, 13.273], [0.429, 5.288, 7.894], [6.375, 4.547, 12.148], [3.124, 0.401, 6.58], [3.268, 7.054, 7.318], [10.364, 9.928, 11.71], [1.32, 3.948, 11.574], [7.161, 7.741, 10.639], [9.973, 4.476, 5.602], [3.72, 5.12, 10.475], [3.865, 10.477, 13.038], [5.882, 6.712, 7.147], [10.073, 5.929, 12.939], [6.044, 9.666, 12.008], [7.305, 10.246, 9.879], [1.796, 0.036, 7.45], [5.55, 1.588, 6.03], [4.544, 6.226, 7.905], [0.429, 9.987, 13.201], [3.195, 3.532, 7.997], [9.193, 6.575, 9.473], [2.405, 2.901, 14.269], [4.865, 4.593, 11.444], [0.694, 6.709, 13.764], [1.057, 1.199, 8.345], [6.973, 10.341, 8.356], [4.412, 6.795, 5.02], [4.245, 4.676, 7.523], [9.366, 8.758, 5.168], [4.045, 2.17, 8.105], [2.376, 5.246, 11.405], [7.913, 9.271, 5.749], [8.308, 4.665, 5.925], [7.144, 5.593, 5.121], [2.264, 9.379, 8.496], [6.397, 5.558, 13.422], [2.872, 6.86, 5.741], [5.365, 10.351, 7.998], [4.354, 6.29, 9.53], [7.734, 9.245, 7.397], [3.661, 8.945, 10.843], [6.051, 6.814, 5.535], [1.893, 2.85, 12.628], [7.751, 3.126, 5.899], [7.35, 9.263, 11.154], [10.305, 0.799, 10.799], [8.798, 9.478, 11.819], [0.939, 9.013, 10.806], [1.903, 3.441, 6.985], [6.448, 2.997, 12.504], [0.908, 4.65, 6.462], [10.478, 4.671, 12.012], [4.483, 9.167, 12.272], [0.64, 10.018, 6.479], [0.274, 8.526, 5.988], [4.538, 0.976, 7.148], [1.005, 1.482, 9.96], [1.712, 7.989, 5.35], [7.413, 5.126, 10.992], [7.432, 4.116, 15.621], [2.435, 6.212, 20.947], [10.351, 2.857, 18.679], [10.408, 2.717, 20.74], [3.565, 9.924, 16.929], [2.436, 9.712, 20.95], [2.257, 1.123, 17.241], [4.978, 6.278, 18.507], [3.764, 6.524, 16.658], [7.675, 4.202, 17.638], [8.678, 2.33, 17.683], [3.902, 9.711, 22.347], [6.566, 0.968, 21.245], [7.681, 2.719, 20.948], [5.154, 6.217, 20.763], [6.566, 7.966, 21.246], [3.6, 2.566, 16.978], [5.197, 0.965, 22.72], [9.137, 7.789, 18.671], [8.012, 4.468, 22.764], [10.34, 9.553, 18.631], [2.302, 8.52, 15.085], [9.14, 5.589, 16.825], [7.679, 9.718, 20.95], [9.111, 4.496, 19.043], [3.902, 2.711, 22.347], [9.158, 2.716, 22.328], [10.451, 7.966, 22.695], [8.01, 0.969, 22.763], [10.407, 6.215, 20.74], [3.9, 6.211, 22.345], [5.153, 9.717, 20.764], [0.809, 0.931, 19.01], [7.519, 5.949, 15.06], [2.754, 7.961, 22.764], [8.674, 9.988, 17.567], [2.754, 4.461, 22.763], [5.197, 7.963, 22.72], [1.322, 0.961, 21.228], [3.917, 4.594, 18.749], [2.441, 8.054, 17.124], [1.322, 4.461, 21.225], [0.961, 2.712, 17.093], [2.753, 0.961, 22.768], [4.764, 2.758, 18.658], [9.158, 6.215, 22.328], [10.318, 6.122, 18.546], [6.346, 4.542, 19.117], [10.452, 4.463, 22.696], [1.14, 7.971, 19.005], [10.449, 0.966, 22.696], [5.197, 4.465, 22.722], [3.792, 8.0, 18.742], [5.154, 2.718, 20.764], [6.339, 7.903, 19.128], [6.123, 9.514, 17.169], [4.756, 9.798, 18.701], [0.912, 9.705, 16.959], [2.436, 2.71, 20.95], [7.576, 8.11, 17.476], [1.321, 7.962, 21.226], [9.157, 9.716, 22.328], [7.241, 0.909, 17.202], [7.68, 6.217, 20.948], [9.144, 6.873, 12.027], [6.652, 0.748, 15.345], [8.012, 7.966, 22.762], [6.566, 4.467, 21.246], [10.407, 9.716, 20.74], [1.03, 6.486, 16.833], [6.18, 2.717, 17.245], [1.112, 4.531, 19.054], [1.777, 4.272, 14.878], [2.068, 1.455, 14.975], [10.382, 8.597, 14.998], [2.982, 6.567, 14.222], [6.235, 0.874, 19.054], [8.138, 7.878, 15.492], [2.472, 4.522, 17.133], [4.38, 2.084, 12.02], [2.172, 10.232, 14.047], [9.186, 5.297, 14.123], [5.122, 9.605, 15.149], [3.578, 0.995, 18.937], [3.976, 3.036, 13.98], [10.633, 5.279, 15.487], [6.544, 6.278, 17.019], [5.982, 2.755, 14.821]]}, "run_times": ["melt and quench of 2 cells with the learned potential PET-MAD, 64 runs (160 atoms): 1,933 to 5,438 s each on 4 vCPUs (AMD EPYC, Intel Xeon).", "r²SCAN relaxation, 127 runs (160 atoms): 93 to 488 s each on 16 vCPUs (AMD EPYC, Intel Xeon).", "HSE06 single point, 4 runs (160 atoms): 426 to 916 s each on 16 vCPUs (AMD EPYC, Intel Xeon)."]}